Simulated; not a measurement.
{"formula": "Sc2GeTe4", "space_group": "C2/m", "property": "self-trapping of a carrier as a small polaron", "of": {"carrier": "hole"}, "method": {"name": "r²SCAN+rVV10 supercell at one k-point, searched from several distortions in PBEsol, with the carrier's self-interaction avoided by taking its energy from an orbital of the distorted, neutral cell and its forces from a run with a twentieth of it", "program": "VASP 6.6.1, with our DFT code for the permittivities", "known_error": "In 34 cases in oxides and halides, of which only three were free holes, it agreed with measurement on whether a carrier traps itself."}, "notes": ["A starting distortion around a single atom was calculated for Te and Ge, and for no other element.", "The values leave out spin–orbit coupling.", "The remaining notes are on the crystal's structure and ground state.", "With spin–orbit coupling a gap in r²SCAN+rVV10 is usually too narrow, so it needn't be nearer the real one than the gap without."], "caution": "The crystal's structure or ground state is in some doubt; see the notes after the results.", "values": {"trapping_energy_eV": 0.0}, "structure": {"cell": {"a": 15.418, "b": 4.139, "c": 7.21, "beta": 116.27}, "sites": [["Sc", "4i", 0.2596, 0, 0.2782], ["Ge", "2a", 0, 0, 0], ["Te", "4i", 0.1211, 0, 0.4554], ["Te", "4i", 0.3653, 0, 0.0242]], "relaxed_in": "r²SCAN+rVV10", "starting_structure": "a calculated one from the Alexandria database"}, "ground_state": {"method": "r²SCAN+rVV10", "program": "our DFT code", "energy_above_hull_meV_per_atom": 52, "magnetic_order": "none"}, "notes_on_the_results": {"notes": ["The supercell has 56 atoms, and its images lie 11.0 Å apart. In that cell, at one mean-value k-point, away from Γ, VASP relaxed five starting distortions with PBEsol, in which none bound the hole, and then the likeliest of them with r²SCAN+rVV10. In r²SCAN+rVV10, at that k-point, the undistorted cell's highest filled orbital is 63% on Te, 21% on Ge and 16% on Sc, counting only what lies within spheres about the atoms.", "No self-trapped hole was found. From the likeliest starting structure it spread too far to count as localised in both functionals, even when the forces that it exerts on the atoms were artificially increased. So the trapping energy is given as 0. A large polaron, wider than the cell, isn't ruled out.", "The remaining notes are on the crystal's structure and ground state.", "In r²SCAN+rVV10, a gap as narrow as this crystal's is often half the real one, or less."]}, "run_times": {"this_property": ["Our DFT code, r²SCAN single point, 2 runs (7 atoms): 8 s (48 k-points) and 14 s (200 k-points) on 4 vCPUs.", "Our DFT code, r²SCAN single point with band energies, 3 runs (7 atoms, 135 k-points): from 15 s (bands at 205 k-points) to 39 s (bands at 52 k-points) on 4 vCPUs, summing to 74 s.", "Our DFT code, r²SCAN DFPT Γ-point phonons, permittivity and Born charges with their ground state (7 atoms, 135 k-points, 525-point k-mesh for the density and further k-points of its own for the field's response): 1.7 min on 16 vCPUs (Intel Xeon)."]}}